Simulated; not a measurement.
{"formula": "AgI", "space_group": "F-43m", "property": "Seebeck coefficient against doping and temperature", "of": {"carriers": "holes"}, "method": {"name": "Boltzmann equation at a constant relaxation time, on r²SCAN's bands with spin–orbit coupling and without rVV10", "program": "The DFT code and BoltzTraP2 26.3.1", "known_error": "In our only tests with gaps over 1 eV in r²SCAN, on three oxides and TiCoSb, whose gaps reach 2.2 eV, it fell short of all 14 measured coefficients, typically by a third."}, "notes": ["BoltzTraP2 interpolated the bands from 61 k-points that symmetry leaves distinct, and misses further points near the edges by about 1 meV.", "Each mass is that of one parabolic band with as many holes and the same conductivity or Seebeck coefficient.", "While one sign of carrier conducts, the coefficient depends on how the relaxation time changes with energy, and not on its length. The second set of values has scattering in proportion to the density of states, which in doped crystals missed measurements by more, nearly always falling short, and sometimes had the wrong sign.", "Doping only moves the Fermi level in the static crystal's bands, which is crude at 10²¹ per cm³. Phonon drag and polarons are left out, and whether the crystal can be so doped or so heated isn't calculated.", "The remaining notes are on the crystal's structure and ground state.", "A real form can lie above another if it is made at high pressure or temperature. DFT can also misrank two forms, as r²SCAN puts rutile above anatase, and hcp Co above bcc.", "r²SCAN+rVV10 puts Cu's and Ag's filled d levels too high, so such a compound's gap is typically 1 to 2 eV too narrow, and can close.", "With spin–orbit coupling a gap in r²SCAN+rVV10 is usually too narrow, so it needn't be nearer the real one than the gap without."], "caution": "Some of these results are doubtful; see the notes after them.", "structure": {"cell": {"a": 6.518}, "sites": [["Ag", "4a", 0, 0, 0], ["I", "4c", 0.25, 0.25, 0.25]], "relaxed_in": "r²SCAN+rVV10", "starting_structure": "a measured one from the Crystallography Open Database"}, "values": {"net_doping_per_cm3": [1e+18, 1e+19, 1e+20, 1e+21], "seebeck_coefficient_microvolt_per_K": {"300 K": [511, 315, 137, 39], "600 K": [605, 407, 217, 78], "900 K": [663, 466, 272, 114]}, "seebeck_coefficient_with_scattering_by_density_of_states_microvolt_per_K": {"300 K": [459, 265, 97, 16], "600 K": [548, 351, 164, 35], "900 K": [601, 403, 211, 57]}, "conductivity_over_relaxation_time_1e18_per_ohm_m_s": {"300 K": [0.037, 0.37, 3.6, 30], "600 K": [0.035, 0.35, 3.4, 29], "900 K": [0.032, 0.32, 3.2, 28]}, "undoped_seebeck_coefficient_microvolt_per_K": {"900 K": -515}, "undoped_seebeck_coefficient_with_scattering_by_density_of_states_microvolt_per_K": {"900 K": -889}, "undoped_conductivity_over_relaxation_time_1e18_per_ohm_m_s": {"900 K": 0.00024}, "undoped_carriers_of_each_sign_per_cm3": {"900 K": 1600000000000000.0}, "fermi_level_below_the_valence_band_top_eV": {"300 K": [-0.09, -0.03, 0.06, 0.27], "600 K": [-0.23, -0.11, 0.02, 0.26], "900 K": [-0.4, -0.22, -0.03, 0.24]}, "conductivity_mass_in_electron_masses": {"300 K": [0.76, 0.76, 0.78, 0.95], "600 K": [0.81, 0.81, 0.83, 0.97], "900 K": [0.87, 0.87, 0.88, 1.0]}, "seebeck_mass_in_electron_masses": {"300 K": [1.1, 1.1, 1.2, 1.3], "600 K": [1.2, 1.2, 1.2, 1.3], "900 K": [1.2, 1.2, 1.3, 1.4]}, "highest_power_factor_over_relaxation_time_1e10_W_per_m_K2_s": {"300 K": 6.8, "600 K": 19, "900 K": 37}, "doping_at_that_power_factor_per_cm3": {"300 K": 1e+20, "600 K": 4e+20, "900 K": 1e+21}, "seebeck_coefficient_at_that_power_factor_microvolt_per_K": {"300 K": 130, "600 K": 129, "900 K": 114}, "gap_of_these_bands_eV": 1.6}, "ground_state": {"method": "r²SCAN+rVV10", "program": "dft", "energy_above_hull_meV_per_atom": 22, "magnetic_order": "none"}, "notes_on_the_results": {"notes": ["The bands have a gap of 1.60 eV, against a gap of 1.82 eV without spin–orbit coupling.", "Within 0.3 eV of their top, the valence bands have maxima at Γ (one valley, shared by 2 bands).", "The undoped values hang on the gap, and the coefficient above all on the assumption that electrons and holes have the same relaxation time. At 900 K they hold only for a perfect crystal, since a real one's defects can outnumber so few carriers. At 900 K the coefficient can be tens of μV/K off, since the sums count no state over 18 kT from the Fermi level. At 300 and 600 K the gap is too wide for the sums to give them.", "The highest power factor is sought among the dopings of 10¹⁷ to 10²¹ per cm³ that give the coefficient the carriers' own sign, and leave the Fermi level within 0.5 eV of the gap. At 900 K it is still rising at one of those limits.", "The remaining notes are on the crystal's structure and ground state.", "The crystal lies 22 meV per atom above another structure of this formula, one from the Materials Project in space group P6_3mc."]}, "run_times": {"this_property": ["r²SCAN single point, 2 runs (2 atoms): 4 s (5×5×5 k-mesh) and 5 s (8×8×8 k-mesh) on 4 vCPUs (AMD EPYC).", "r²SCAN single point with band energies, 2 runs (2 atoms, 5×5×5 k-mesh): 4 s (bands at 47 k-points) and 4 s (bands at 2 k-points) on 4 vCPUs (AMD EPYC).", "r²SCAN+SOC single point with band energies, 4 runs (2 atoms, 5×5×5 k-mesh): from 8 s (bands at 29 k-points) to 13 s (bands at 36 k-points) on 4 vCPUs (Intel Xeon), summing to 38 s.", "BoltzTraP2, band interpolation and Boltzmann transport (2 atoms, 8 bands, 61 irreducible k-points): 14 s on 4 vCPUs (AMD EPYC).", "BoltzTraP2, band interpolation and search for valleys (2 atoms, 8 bands, 61 irreducible k-points): 11 s on 4 vCPUs (AMD EPYC).", "Together these used 5.3 vCPU-minutes."]}}